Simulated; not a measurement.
{"formula": "Zn2TaN3", "space_group": "Cmc2_1", "property": "point defect", "of": {"defect": "interstitial Ta"}, "method": {"name": "HSE06 supercell at one k-point, with the atoms held where r²SCAN left them after a search in PBEsol, and corrected for its size", "program": "VASP 6.6.1, with our DFT code for the band gap and the permittivities, and pydefect 0.10.1 for the correction", "known_error": "This sort of defect wasn't checked systematically, but donors' levels deeper than 0.1 eV were 0.3 eV from measured ones on average, and anion vacancies' 0.5 eV."}, "notes": ["Charges from +5 to +1 were calculated, in a supercell of 72 atoms whose images lie 9.8 Å apart. There, at one mean-value k-point, away from Γ, VASP relaxed 14 defect structures with PBEsol, and then, with r²SCAN, the best at each charge that the defect held. A relaxation stops, often at its first step in the second functional, once it is predicted to gain under 4 meV more in the first or 8 meV in the second, and that gain is counted. One that runs out of steps may have up to 50 meV left. The size correction (after Kumagai and Oba) uses a static permittivity of 11.3 to 12.6 by axis.", "Each charge's spin was chosen in PBEsol, at a k-point that splits degenerate levels, so a higher one may be the true one. Only its likeliest places were calculated, so a lower one may have been missed. Only the nearest neighbours are listed, so longer bonds may be left out.", "The remaining notes are on the crystal's structure and ground state.", "The gap in r²SCAN is typically 20 to 30% too narrow, by our tests."], "caution": "Some of these results are doubtful; see the notes after them.", "values": {"host_band_gap_eV": 3.5, "stable_charges": [5, 4, 3, 2, 1, 0], "further_charges_may_be_stable": true, "transition_levels": [{"charges": "+5/+4", "above_valence_band_eV": 1.24, "below_conduction_band_eV": 2.26}, {"charges": "+4/+3", "above_valence_band_eV": 1.48, "below_conduction_band_eV": 2.02}, {"charges": "+3/+2", "above_valence_band_eV": 2.46, "below_conduction_band_eV": 1.04}, {"charges": "+2/+1", "above_valence_band_eV": 2.57, "below_conduction_band_eV": 0.92}, {"charges": "+1/0", "above_valence_band_eV": null, "below_conduction_band_eV": null}]}, "structure": {"cell": {"a": 9.798, "b": 5.733, "c": 5.376}, "sites": [["Zn", "8b", 0.1721, 0.1616, 0], ["Ta", "4a", 0, 0.3298, 0.4902], ["N", "4a", 0, 0.3462, 0.8588], ["N", "8b", 0.1596, 0.1699, 0.3776]], "relaxed_in": "r²SCAN", "starting_structure": "a calculated one from the Materials Project"}, "ground_state": {"method": "r²SCAN", "program": "our DFT code", "energy_above_hull_meV_per_atom": 0, "magnetic_order": "none"}, "notes_on_the_results": {"notes": ["VASP then ran HSE06 on five of the defect's structures and on the perfect cell, with the atoms held. Those are the states that were stable in r²SCAN or might become so, and the hybrid hasn't tested any other charge. The valence-band top is the perfect cell's highest level, moved by r²SCAN's step from its k-point to the true top, and the gap of 3.5 eV is HSE06's by our DFT code. These values leave out spin–orbit coupling, which narrows the ground state's gap by 0.04 eV.", "As the Fermi level rises through the gap, the defect's charge goes from +5 to +4, then +3, then +2, then +1, then 0. (+5/+4) lies 1.24 eV above the valence-band top and 2.26 eV below the conduction-band bottom. (+4/+3) lies 1.48 eV above the valence-band top and 2.02 eV below the conduction-band bottom. (+3/+2) lies 2.46 eV above the valence-band top and 1.04 eV below the conduction-band bottom. (+2/+1) lies 2.57 eV above the valence-band top and 0.92 eV below the conduction-band bottom. (+1/0) isn't settled: at a charge of 0, its electron might trap itself in so polar a crystal, and no distortion that would trap it was calculated. It isn't known whether the defect can turn negative.", "Counting from the valence-band top, the study from r²SCAN's energies, in the same gap, has (+5/+4) at 1.20 eV; (+4/+3) at 1.49 eV; (+3/+2) at 2.40 eV; (+2/+1) at 2.51 eV; (+1/0) not settled.", "At a charge of +3, it has 4 N at 1.92 to 2.20 Å, and 2 Zn atoms have moved 1.0 Å away from it. At a charge of +2, with one unpaired electron and 42% of the atoms' spin on one Ta, it has 4 N at 1.96 to 2.24 Å, and 2 Zn atoms have moved 1.0 Å away from it. At a charge of +4, with one unpaired electron and 68% of the atoms' spin on two Ta, it has 4 N at 1.91 to 2.17 Å, and 2 Zn atoms have moved 1.0 to 1.1 Å away from it. At a charge of +1, it has 4 N at 2.01 to 2.16 Å and 1 Zn at 2.41 Å. At a charge of +5, it has 5 N at 1.87 to 2.28 Å, and one Zn atom has moved 1.2 Å away from it.", "Where Ta has a partly filled d or f shell, its levels are less sure, since its structures and spins are r²SCAN's, and a hybrid too can misplace such a shell. At a charge of +5 the correction for the cell's size is 4.6 eV. It takes the charge as a point, and hasn't been tested here at so high a charge, so what rests on that state is less sure than usual.", "The charge +2 is stable by only 0.05 eV, which is within this method's error, so it may not be stable at all. HSE06 often makes so wide a gap too narrow, by a few tenths of an eV or, in the widest, by over 2 eV, so levels may lie further from one edge or both than is given, and one just inside the true gap may be missed."]}, "run_times": {"this_property": ["Our DFT code, r²SCAN single point (12 atoms, 72 k-points): 10 s on 4 vCPUs (AMD EPYC).", "Our DFT code, HSE06 single point with band energies (12 atoms, 64 k-points, bands at 2 k-points): 38 s on 16 vCPUs (AMD EPYC).", "Our DFT code, r²SCAN single point with band energies (12 atoms, 126 k-points, bands at 4 k-points): 13 s on 4 vCPUs (AMD EPYC).", "Our DFT code, r²SCAN DFPT Γ-point phonons, permittivity and Born charges with their ground state (12 atoms, 90 k-points, further k-points of its own for the field's response): 39 s on 16 vCPUs (Intel Xeon).", "pydefect, finite-size charge corrections, 24 runs: 2 to 4 s each on 4 vCPUs (AMD EPYC), summing to 55 s.", "Its runs, timed or not, include those on the perfect crystal, and the semilocal search for the defect's structures."]}}